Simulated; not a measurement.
{"formula": "NiRu3P2", "space_group": "Pmc2_1", "property": "Bader charges", "method": {"name": "r²SCAN, with Bader's analysis of the density", "program": "our DFT code", "known_error": "In our tests on over 100 crystals, our DFT code's and VASP's mean charges of an element differed by 0.01 e in the median, and by about 0.3 e at most, in perchlorates, where our DFT code's match a calculation with all the electrons."}, "notes": ["Sites are numbered by element in the order of the structure's list, and are given only where an element's atoms differ by 0.05 e or more.", "A Bader charge is not an oxidation state: in a salt it's usually smaller, and in an alloy it also counts how the atoms share the space.", "Our own script averages the atoms' charges, and gives any maximum of the density on a bond between two like atoms of a non-metal or metalloid to those atoms.", "Electrons between the atoms, as in an electride, count as an atom's unless the density has a maximum there."], "structure": {"cell": {"a": 3.855, "b": 6.984, "c": 5.616}, "sites": [["Ni", "2a", 0, 0.0733, 0], ["Ru", "2a", 0, 0.3177, 0.3887], ["Ru", "2b", 0.5, 0.1647, 0.6854], ["Ru", "2b", 0.5, 0.4301, 0.0549], ["P", "2a", 0, 0.3561, 0.7964], ["P", "2b", 0.5, 0.147, 0.2771]], "relaxed_in": "r²SCAN", "starting_structure": "a calculated one, made by putting other elements into a structure from the Materials Project or the Crystallography Open Database and relaxing it with the learned potential PET-OMat"}, "values": {"mean_charges_e": {"Ni": 0.28, "Ru": 0.04, "P": -0.2}, "charges_of_unlike_sites_e": {"Ru1": -0.01, "Ru2": -0.01, "Ru3": 0.14}, "mean_basin_volumes_Å3": {"Ni": 10.5, "Ru": 13.6, "P": 12.1}}, "ground_state": {"method": "r²SCAN", "program": "our DFT code", "energy_above_hull_meV_per_atom": 112, "magnetic_order": "none"}, "run_times": {"this_property": ["Our DFT code, r²SCAN single point with Bader charges (12 atoms, 540 k-points): 73 s on 4 vCPUs (AMD EPYC)."]}}